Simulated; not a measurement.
{"formula": "Rb2NaLuI6", "space_group": "Fm-3m", "property": "Bader charges", "method": {"name": "r²SCAN+rVV10, with Bader's analysis of the density", "program": "our DFT code", "known_error": "In our tests on over 100 crystals, our DFT code's and VASP's mean charges of an element differed by 0.01 e in the median, and by about 0.3 e at most, in perchlorates, where our DFT code's match a calculation with all the electrons."}, "notes": ["A Bader charge is not an oxidation state: in a salt it's usually smaller, and in an alloy it also counts how the atoms share the space.", "Our own script averages the atoms' charges, and gives any maximum of the density on a bond between two like atoms of a non-metal or metalloid to those atoms.", "The values leave out spin–orbit coupling.", "The remaining notes are on the crystal's structure and ground state.", "The gap of a halide in r²SCAN+rVV10 is typically 25 to 35% too narrow, by our tests.", "With spin–orbit coupling a gap in r²SCAN+rVV10 is usually too narrow, so it needn't be nearer the real one than the gap without."], "values": {"mean_charges_e": {"Rb": 0.89, "Na": 0.86, "Lu": 1.93, "I": -0.76}, "mean_basin_volumes_Å3": {"Rb": 35.2, "Na": 9.2, "Lu": 14.9, "I": 55.2}}, "structure": {"cell": {"a": 11.966}, "sites": [["Rb", "8c", 0.25, 0.25, 0.25], ["Na", "4a", 0, 0, 0], ["Lu", "4b", 0.5, 0.5, 0.5], ["I", "24e", 0.2545, 0, 0]], "relaxed_in": "r²SCAN+rVV10", "starting_structure": "a calculated one from the Alexandria database"}, "ground_state": {"method": "r²SCAN+rVV10", "program": "our DFT code", "energy_above_hull_meV_per_atom": 41, "magnetic_order": "none"}, "run_times": {"this_property": ["Our DFT code, r²SCAN+rVV10 single point with Bader charges (10 atoms, 5×5×5 k-mesh): 41 s on 4 vCPUs (Intel Xeon)."]}}